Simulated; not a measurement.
{"formula": "BaIr3Ga2", "space_group": "P6/mmm", "property": "plasma frequency and Fermi velocity", "method": {"name": "r²SCAN", "program": "The DFT code and BoltzTraP2 26.3.1", "known_error": "In our tests on 28 metals, its plasma frequencies missed the measured ones by 13% in the median and were mostly too high, most of all in the magnets Fe and FeSn, at 1.7 and 2.6 times the measured."}, "notes": ["BoltzTraP2 interpolated the bands from 1008 irreducible k-points. The sums over the Fermi surface are at 300 K, without spin–orbit coupling. The plasma frequency is Drude's, unscreened. All electrons are taken to have one mean free path λ, which isn't calculated. Correlations that make electrons heavier are left out."], "values": {"plasma_frequency_eV": 5.56, "rms_fermi_velocity_1e5_m_per_s": 6.66, "resistivity_times_mean_free_path_1e-16_ohm_m2": 12.1, "lowest_plasma_frequency_eV": 3.94, "highest_plasma_frequency_eV": 7.86, "resistivity_times_mean_free_path_along_best_axis_1e-16_ohm_m2": 6.9, "resistivity_times_mean_free_path_along_worst_axis_1e-16_ohm_m2": 19.4}, "structure": {"cell": {"a": 5.74, "c": 3.86}, "sites": [["Ba", "1a", 0, 0, 0], ["Ir", "3g", 0.5, 0, 0.5], ["Ga", "2c", "1/3", "2/3", 0]], "relaxed_in": "r²SCAN", "starting_structure": "a calculated one from the Alexandria database"}, "ground_state": {"method": "r²SCAN", "program": "dft", "energy_above_hull_meV_per_atom": 47, "magnetic_order": "none"}, "notes_on_the_results": {"notes": ["The plasma frequency is 3.94 eV in the ab plane and 7.86 along c, with a root mean square of 5.56. On their own k-mesh, these sums have 0.49 states per eV and atom at the Fermi level.", "The resistivity times λ is 19.4 × 10⁻¹⁶ Ω m² in the ab plane and 6.90 along c, with a harmonic mean of 12.1."]}, "run_times": {"this_property": ["r²SCAN single point with band energies, 5 runs (6 atoms, 490 k-points): from 15 s (bands at 171 k-points) to 30 s (bands at 320 k-points) on 4 vCPUs (AMD EPYC), summing to 2.0 min.", "r²SCAN single point with band energies, 2 runs (6 atoms, 490 k-points): 7 s (bands at 390 k-points) and 14 s (bands at 1,008 k-points) on 16 vCPUs (AMD EPYC).", "BoltzTraP2, band interpolation and Boltzmann transport, 4 runs (6 atoms, 5 bands): from 10 s (70 irreducible k-points) to 17 s (1,008 irreducible k-points) on 4 vCPUs (AMD EPYC), summing to 48 s.", "Together these used 17 vCPU-minutes."]}}